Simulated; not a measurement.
{"formula": "TaAuAl", "space_group": "I4mm", "property": "optical response and colour of a metal", "method": {"name": "r²SCAN", "program": "dft", "known_error": "In our tests on 21 metals, its reflectance near 633 nm missed the measured one by 4 percentage points in the median, but by 19 to 28 in copper, TiN and AuAl₂, and in an earlier test by 38 in VN."}, "notes": ["The spectrum is that of independent particles, without local fields or spin–orbit coupling. The free electrons' damping isn't calculated, but taken as 0.1 eV. The transitions between bands are smeared by 0.1 eV, and their lifetimes, which would smooth peaks and dips, are left out.", "A reflectance is a flat surface's at normal incidence, and the colour is that of its mirror reflection in daylight. They and ε are means over polarisations. The film is free-standing and has that mean ε, and the sunlight is AM1.5G. The sphere is far smaller than the wavelength, and a value for a range is a mean over photon energy.", "r²SCAN puts the filled d bands of Au too high, so any transitions from them begin too low, in a true metal by some tenths of an eV.", "The lowest plasmon is taken as the first energy at which ε₁ rises through zero with an ε₂ under 2, or under 5 if that zero is sharp. The strongest peak of energy loss can lie far higher. Over 8 eV ε₁ often grazes zero, so the plasmon can be many eV wide, and another zero could have counted. Its energy hasn't been tested against measurement."], "structure": {"cell": {"a": 2.969, "c": 11.201}, "sites": [["Ta", "2a", 0, 0, 0], ["Au", "2a", 0, 0, 0.3183], ["Al", "2a", 0, 0, 0.6671]], "relaxed_in": "r²SCAN", "starting_structure": "a calculated one from the Alexandria database"}, "values": {"unscreened_plasma_energy_of_free_electrons_eV": 4.3, "least_unscreened_plasma_energy_over_polarisations_eV": 3.17, "polarisation_of_plasmon_and_onset": "across c", "lowest_plasmon_eV": 17.36, "interband_onset_eV": null, "reflectance_percent": {"450 nm": 51, "550 nm": 54, "633 nm": 56, "650 nm": 56}, "permittivity_at_633_nm": {"ε1": 2.9, "ε2": 26}, "interband_ε2": {"0.5 eV": 25, "0.75 eV": 34, "1 eV": 29, "1.25 eV": 28, "1.5 eV": 31, "2 eV": 25, "3 eV": 19, "5 eV": 12}, "colour_CIELAB": {"L*": 78, "a*": 1, "b*": 2, "C*": 3}, "sunlight_absorbed_by_an_opaque_piece_percent": 44, "daylight_through_a_10_nm_film_percent": 20, "width_of_hyperbolic_range_eV": 0.0, "absorption_of_a_small_sphere_in_water_um2_per_um3": {"400 to 700 nm": 12, "700 to 1350 nm": 4.2}, "mean_interband_ε2_from_800_to_2500_nm": 29}, "ground_state": {"method": "r²SCAN", "program": "dft", "energy_above_hull_meV_per_atom": 86, "magnetic_order": "none"}, "notes_on_the_results": {"notes": ["The free electrons' plasma energy is 4.30 eV (4.8 across c and 3.2 along c). The plasmon is given for light polarised across c, where the crystal conducts best. That polarisation's ε₁ first rises through zero at 0.93 eV, but with an ε₂ of 28 that is too damped to count as a plasmon. The lowest zero that is sharp, or has little loss, is the plasmon at 17.36 eV.", "Up to 8 eV, the mean ε₂ of the transitions between bands has a local peak of 34 at 0.8 eV. For light polarised across c, the ε₂ of the transitions between bands is already over 1 at 0.3 eV, the lowest energy that is looked at, so no onset is given. A clear window, in which it stays under 1 just above the plasmon, is looked for only where the plasmon lies under 5 eV.", "The absorption of a small sphere of it in water has no strong, clear peak between 0.5 and 5 eV, but rises to 45 μm² per μm³ by 5 eV. The sphere's plasmon needs ε₁ near −3.5 and a small ε₂.", "From 2.97 eV to 3.83 eV, ε₁ is negative for one polarisation and positive for another, and that is the widest of several such stretches. But to count as hyperbolic it has to be larger in size than ε₂ in both, and no such range is 0.05 eV wide. Within that stretch it comes nearest at 3.51 eV, where ε is −4.3 + 13i across c and 3.6 + 11i along c."]}, "run_times": {"this_property": ["r²SCAN single point with independent-particle optics (3 atoms, 1,125 k-points, 39 bands, k·p interpolation between the k-points): 32 s on 4 vCPUs (Intel Xeon)."]}}